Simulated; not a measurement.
{"formula": "NiPdUO6", "space_group": "P4_2nm", "property": "relaxed structure and formation energy", "method": {"name": "r²SCAN+U (U = 2.4 eV on Ni and 1 eV on uranium)", "program": "dft", "known_error": "On oxides and halides of Ce and uranium in our tests, it missed measured formation enthalpies by 0.04 eV per atom on average."}, "notes": ["A learned potential took the relaxation's first steps, and DFT finished it. No distortion of lower symmetry was looked for, except any that an order of spins or orbitals brings, so the crystal may be unstable against one.", "The values with spin–orbit coupling rest on a further run, with no atom moved and the spins started along c. All the others leave it out.", "The hull is built from a list of measured and predicted phases of these elements, in the same method. Most of those were relaxed by a learned potential and then loosely by DFT, which in a few left the potential's cell as it was.", "The energies of the metals with a U, and of O₂, F₂ and Cl₂, each have a shift that is fitted to measured formation enthalpies.", "A label such as O1 counts that element's sites, in the structure's order.", "Our list of phases has no other structure of this formula, so none was compared.", "Uranium has no stable isotope, so this crystal is radioactive.", "Its gap is called direct or indirect in the zone of the magnetic cell, which is twice as large as the crystal's primitive cell and folds its bands.", "The formation energy isn't corrected for spin–orbit coupling.", "In our tests on oxides of divalent Mn or Ni, the gap in r²SCAN with a U was mostly too narrow, by up to 1.8 eV.", "r²SCAN+U can choose the wrong magnetic order, or give one to a crystal that really has none."], "values": {"formation_energy_eV_per_atom": -1.863, "energy_above_hull_meV_per_atom": 20, "band_gap_eV": 1.37, "gap_is_direct": false, "least_direct_gap_eV": 1.41, "density_g_per_cm3": 7.83, "volume_Å3_per_atom": 11.76, "magnetic_order": "antiferromagnetic", "kind_of_order_is_decided_in_this_method": true, "net_moment_μB_per_formula_unit": 0.0, "band_gap_with_spin_orbit_eV": 1.29, "dimensions_of_bonding": 3, "is_polar": true, "nearest_neighbours_Å": {"Pd–O": 1.99, "Ni–O": 2.04, "U–O": 2.07}, "neighbours": {"Ni": "6 O (2 at 2.04, 2 at 2.05 and 2 at 2.06 Å) [NiO₆ octahedron, angles 76 to 101°]", "Pd": "6 O (2 at 1.99, 2 at 2.00 and 2 at 2.02 Å) [PdO₆ octahedron, angles 78 to 101°]", "U": "6 O (4 at 2.07 and 2 at 2.10 Å) [UO₆ octahedron, angles 78 to 100°]", "O1": "1 Pd at 1.99 Å, 1 Ni at 2.04 Å and 1 U at 2.10 Å", "O2": "1 Pd at 2.02 Å, 1 Ni at 2.05 Å and 1 U at 2.07 Å", "O3": "1 Pd at 2.00 Å, 1 Ni at 2.06 Å and 1 U at 2.07 Å"}, "shortest_distances_of_other_pairs_Å": {"Ni–U": 3.12, "Pd–U": 3.15, "Ni–Pd": 3.15}, "lowest_mixture_of_other_formulas": [{"formula": "NiU3O10", "space_group": "P-1", "share_of_atoms": 0.518, "formation_energy_eV_per_atom": -2.898, "structure_is_from": "OQMD"}, {"formula": "NiPdO3", "space_group": "R-3", "share_of_atoms": 0.37, "formation_energy_eV_per_atom": -0.86, "structure_is_by_analogy": true}, {"formula": "PdO2", "space_group": "Pnnm", "share_of_atoms": 0.111, "formation_energy_eV_per_atom": -0.547, "structure_is_by_analogy": true}], "energy_above_that_mixture_meV_per_atom": 20}, "structure": {"cell": {"a": 4.744, "c": 9.408}, "sites": [["Ni", "2a", 0, 0, 0], ["Pd", "2a", 0, 0, 0.3345], ["U", "2a", 0, 0, 0.6688], ["O", "4c", 0.1871, 0.1871, 0.1709], ["O", "4c", 0.1947, 0.1947, 0.4985], ["O", "4c", 0.2016, 0.2016, 0.8351]], "relaxed_in": "r²SCAN+U (U = 2.4 eV on Ni and 1 eV on uranium)", "before_relaxation": {"source": "a calculated one from the Alexandria database", "space_group": "P4_2nm", "cell": {"a": 4.795, "c": 9.509}, "sites": [["Ni", "2a", 0, 0, 0], ["Pd", "2a", 0, 0, 0.3339], ["U", "2a", 0, 0, 0.6681], ["O", "4c", 0.1887, 0.1887, 0.17], ["O", "4c", 0.1938, 0.1938, 0.4995], ["O", "4c", 0.1998, 0.1998, 0.8333]]}}, "notes_on_the_results": {"notes": ["Through its 6 O, Ni shares edges with 1 Pd and 1 U, and corners with 4 Pd and 4 U. Through its 6 O, Pd shares edges with 1 Ni and 1 U, and corners with 4 Ni and 4 U. Through its 6 O, U shares edges with 1 Ni and 1 Pd, and corners with 4 Ni and 4 Pd.", "The formation energy is relative to Ni's fitted energy, fcc Pd (ferromagnetic in r²SCAN, unlike the real metal; the moments lower that metal by about 10 meV per Pd atom), uranium's fitted energy and O₂'s fitted energy.", "Occupations of the d and f shells' natural orbitals, out of 1 for each spin, with U = 2.4 eV on Ni and 1 eV on uranium: Ni, majority 1.00, 0.99 × 2, 0.98 × 2 and minority 1.00, 0.99, 0.98, 0.16, 0.14; U, 0.30, 0.29, 0.27, 0.17, 0.13, 0.10, 0.01 in both spins."]}, "run_times": {"relaxation_and_ground_state": ["The learned potential PET-OMat, first guess at the structure, which DFT may not use (18 atoms): 17 s on 4 vCPUs (Intel Xeon).", "r²SCAN+U single point, 8 runs: from 15 s (18 atoms, 64 k-points, spin-polarised, light settings) to 92 s (18 atoms, 192 k-points, spin-polarised) on 4 vCPUs, summing to 6.4 min.", "r²SCAN+U single point, 5 runs (36 atoms, spin-polarised): from 30 s (32 k-points, light settings) to 73 s (96 k-points) on 16 vCPUs (Intel Xeon), summing to 4.2 min.", "r²SCAN+U relaxation (18 atoms, 75 k-points, spin-polarised, 8 steps): 58 s on 16 vCPUs (Intel Xeon).", "r²SCAN+U single point with band energies, 4 runs (36 atoms, spin-polarised): from 60 s (24 k-points, bands at 15 k-points) to 4.8 min (96 k-points, bands at 76 k-points) on 16 vCPUs (Intel Xeon), summing to 11 min.", "r²SCAN+U+SOC single point with band energies (36 atoms, 24 k-points, bands at 15 k-points): 7.8 min on 16 vCPUs (Intel Xeon).", "Together these used 6.8 vCPU-hours."]}}